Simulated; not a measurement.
{"formula": "Sr2AgIrO6", "space_group": "P-1", "property": "effective masses", "method": {"name": "r²SCAN without spin–orbit coupling or phonons, as the bare bands' conductivity masses, averaged over each edge's carriers at 300 K", "program": "The DFT code and BoltzTraP2 26.3.1", "known_error": "We have no test on magnets or on bands as narrow as its electrons' and holes', whose masses depend strongly on the functional, and whose real carriers often hop as small polarons."}, "notes": ["A carrier's mass is the harmonic mean over directions.", "The distance to the next band is the least at one k-point, among the states within 0.1 eV of the edge.", "Spin–orbit coupling on its heavy atoms can change the masses markedly.", "The moments are held in their order, which a real crystal may have lost at 300 K. Another order, even of nearly the same energy, can halve or double a heavy mass.", "The remaining notes are on the crystal's structure and ground state.", "The magnetic orders were compared without spin–orbit coupling, which is strong on Ir, and can change which is lowest.", "r²SCAN can choose the wrong magnetic order, or give one to a crystal that really has none."], "caution": "Some of these results are doubtful; see the notes after them.", "structure": {"cell": {"a": 5.815, "b": 6.119, "c": 7.799, "alpha": 86.46, "beta": 87.59, "gamma": 82.81}, "sites": [["Ag", "2i", 0.2419, 0.2532, 0.2514], ["Sr", "2i", 0.2573, 0.7398, 0.4898], ["Sr", "2i", 0.2634, 0.7755, 0.0044], ["Ir", "2i", 0.2397, 0.2516, 0.7514], ["O", "2i", 0.0615, 0.5789, 0.2557], ["O", "2i", 0.0896, 0.0024, 0.6998], ["O", "2i", 0.1742, 0.187, 0.9926], ["O", "2i", 0.3077, 0.3206, 0.5107], ["O", "2i", 0.3982, 0.4931, 0.7992], ["O", "2i", 0.4655, 0.94, 0.2383]], "relaxed_in": "r²SCAN", "starting_structure": "a calculated one from the Alexandria database"}, "values": {"electron_mass_mₑ": 3.1, "electron_masses_by_direction_mₑ": {"at 5° from [1−10]": 1.8, "at 6° from c": 3.0, "at 10° from [110]": 14}, "electron_density_of_states_mass_mₑ": 4.9, "effective_density_of_conduction_states_at_300_K_per_cm3": 2.7e+20, "distance_to_the_next_conduction_band_of_its_spin_eV": 0.02, "hole_mass_mₑ": 3.3, "hole_masses_by_direction_mₑ": {"at 3° from c": 1.5, "at 5° from [1−10]": 4.5, "at 3° from [110]": 26}, "hole_density_of_states_mass_mₑ": 4.9, "effective_density_of_valence_states_at_300_K_per_cm3": 2.7e+20, "distance_to_the_next_valence_band_of_its_spin_eV": 0.01}, "ground_state": {"method": "r²SCAN", "program": "dft", "energy_above_hull_meV_per_atom": 28, "magnetic_order": "antiferromagnetic", "kind_of_order_is_decided_in_this_method": false}, "notes_on_the_results": {"notes": ["The gap of these bands, 0.38 eV, is well under HSE06's, 1.40, but HSE06 can overstate the gaps of such compounds, so either may be the nearer.", "The real crystal may be a metal, without these band edges.", "The magnetic cell is twice as large as the crystal's primitive cell. That folds the bands, so the next band can be the same one, brought from another wavevector.", "The remaining notes are on the crystal's structure and ground state.", "The crystal's relaxation began in space group R3 with 10 atoms in the primitive cell, and didn't keep that symmetry.", "The magnetic order is undecided, since the states that were compared may fill their orbitals differently.", "Against the structure on which the magnetic orders were first compared, the lowest one's relaxation strains the crystal by up to 9.5% and shifts atoms by up to 0.47 Å.", "Without a U, the gap in r²SCAN of a compound with moments on an open d shell can be several times too narrow."]}, "run_times": {"this_property": ["r²SCAN single point with band energies, 9 runs (40 atoms, 216 k-points, spin-polarised): from 1.7 min (bands at 1 k-point) to 5.2 min (bands at 160 k-points) on 16 vCPUs (AMD EPYC), summing to 30 min.", "BoltzTraP2, band interpolation and Boltzmann transport (40 atoms, 24 bands, 586 irreducible k-points): 15 s on 4 vCPUs (Intel Xeon).", "Together these used 8.0 vCPU-hours."]}}